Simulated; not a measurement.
{"formula": "CsK2PuBr6", "space_group": "P2_1/c", "property": "Bader charges", "method": {"name": "r²SCAN+U (U = 1 eV on Pu), with Bader's analysis of the density", "program": "our DFT code", "known_error": "In our tests on over 100 crystals, our DFT code's and VASP's mean charges of an element differed by 0.01 e in the median, and by about 0.3 e at most, in perchlorates, where our DFT code's match a calculation with all the electrons."}, "notes": ["A Bader charge is not an oxidation state: in a salt it's usually smaller, and in an alloy it also counts how the atoms share the space.", "Our own script averages the atoms' charges, and gives any maximum of the density on a bond between two like atoms of a non-metal or metalloid to those atoms.", "The values leave out spin–orbit coupling.", "The remaining notes are on the crystal's structure and ground state.", "With spin–orbit coupling a gap in r²SCAN+U is usually too narrow, so it needn't be nearer the real one than the gap without.", "r²SCAN+U can choose the wrong magnetic order, or give one to a crystal that really has none."], "caution": "The crystal's structure or ground state is in some doubt; see the notes after the results.", "structure": {"cell": {"a": 7.956, "b": 8.62, "c": 14.049, "beta": 122.59}, "sites": [["Cs", "2a", 0, 0, 0], ["K", "4e", 0.2938, 0.0924, 0.7574], ["Pu", "2d", 0.5, 0, 0.5], ["Br", "4e", 0.1273, 0.0685, 0.2867], ["Br", "4e", 0.2955, 0.6654, 0.0847], ["Br", "4e", 0.4411, 0.2129, 0.0839]], "relaxed_in": "r²SCAN+U (U = 1 eV on Pu)", "starting_structure": "a calculated one from the Alexandria database"}, "values": {"mean_charges_e": {"Cs": 0.85, "K": 0.87, "Pu": 1.96, "Br": -0.76}, "mean_basin_volumes_Å3": {"Cs": 40.3, "K": 23.8, "Pu": 21.5, "Br": 46.4}}, "ground_state": {"method": "r²SCAN+U", "program": "our DFT code", "energy_above_hull_meV_per_atom": 37, "magnetic_order": "ferromagnetic", "kind_of_order_is_decided_in_this_method": false}, "notes_on_the_results": {"notes": ["The basins leave out 5% of the cell, where the density is under 0.001 electrons per bohr³.", "The remaining notes are on the crystal's structure and ground state.", "The ground state's moments on plutonium are the spins alone, without the orbital moments that spin–orbit coupling brings. The real moments on plutonium, and their order, may be quite different, or they may vanish.", "The magnetic order is undecided, since the lowest states are too close to rank with confidence. The spins lie 8.0 Å or more apart and hardly couple, so they would be paramagnetic at all but the lowest temperatures."]}, "run_times": {"this_property": ["Our DFT code, r²SCAN+U single point with Bader charges (20 atoms, 72 k-points, spin-polarised): 2.4 min on 16 vCPUs (Intel Xeon)."]}}